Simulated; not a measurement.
{"formula": "MgNbIr2", "space_group": "I4/mmm", "property": "optical response and colour of a metal", "method": {"name": "r²SCAN", "program": "dft", "known_error": "In our tests on 21 metals, its reflectance near 633 nm missed the measured one by 4 percentage points in the median, but by 19 to 28 in copper, TiN and AuAl₂, and in an earlier test by 38 in VN."}, "notes": ["The spectrum is that of independent particles, without local fields or spin–orbit coupling. The free electrons' damping isn't calculated, but taken as 0.1 eV. The transitions between bands are smeared by 0.1 eV, and their lifetimes, which would smooth peaks and dips, are left out.", "A reflectance is a flat surface's at normal incidence, and the colour is that of its mirror reflection in daylight. They and ε are means over polarisations. The film is free-standing and has that mean ε, and the sunlight is AM1.5G. The sphere is far smaller than the wavelength, and a value for a range is a mean over photon energy. The dip is the lowest clear local minimum from 390 to 750 nm, and its place is only rough.", "The lowest plasmon is taken as the first energy at which ε₁ rises through zero with an ε₂ under 2, or under 5 if that zero is sharp. The strongest peak of energy loss can lie far higher. Over 8 eV ε₁ often grazes zero, so the plasmon can be many eV wide, and another zero could have counted. Its energy hasn't been tested against measurement."], "caution": "Some of these results are doubtful; see the notes after them.", "values": {"unscreened_plasma_energy_of_free_electrons_eV": 4.82, "least_unscreened_plasma_energy_over_polarisations_eV": 1.84, "polarisation_of_plasmon_and_onset": "along c", "lowest_plasmon_eV": 13.88, "interband_onset_eV": null, "reflectance_percent": {"450 nm": 56, "550 nm": 53, "633 nm": 51, "650 nm": 51}, "permittivity_at_633_nm": {"ε1": 18, "ε2": 24}, "dip_in_reflectance": {"wavelength_nm": 640, "reflectance_percent": 51}, "interband_ε2": {"0.5 eV": 21, "0.75 eV": 12, "1 eV": 14, "1.25 eV": 17, "1.5 eV": 18, "2 eV": 24, "3 eV": 26, "5 eV": 12}, "colour_CIELAB": {"L*": 78, "a*": -1, "b*": -3, "C*": 3}, "sunlight_absorbed_by_an_opaque_piece_percent": 42, "daylight_through_a_10_nm_film_percent": 14, "width_of_hyperbolic_range_eV": 0.85, "absorption_of_a_small_sphere_in_water_um2_per_um3": {"400 to 700 nm": 8.3, "700 to 1350 nm": 4.0}, "mean_interband_ε2_from_800_to_2500_nm": 15}, "structure": {"cell": {"a": 4.21, "c": 6.973}, "sites": [["Mg", "2a", 0, 0, 0], ["Nb", "2b", 0, 0, 0.5], ["Ir", "4d", 0, 0.5, 0.25]], "relaxed_in": "r²SCAN", "starting_structure": "a calculated one from the Alexandria database"}, "ground_state": {"method": "r²SCAN", "program": "dft", "energy_above_hull_meV_per_atom": 0, "magnetic_order": "none", "kind_of_order_is_decided_in_this_method": false}, "notes_on_the_results": {"notes": ["The free electrons' plasma energy is 4.82 eV (1.8 across c and 7.9 along c). The plasmon is given for light polarised along c, where the crystal conducts best. That polarisation's ε₁ first rises through zero at 1.80 eV, but with an ε₂ of 11 that is too damped to count as a plasmon. The lowest zero that is sharp, or has little loss, is the plasmon at 13.88 eV.", "Up to 8 eV, the mean ε₂ of the transitions between bands has a local peak of 33 at 2.4 eV. For light polarised along c, the ε₂ of the transitions between bands is already over 1 at 0.3 eV, the lowest energy that is looked at, so no onset is given. A clear window, in which it stays under 1 just above the plasmon, is looked for only where the plasmon lies under 5 eV.", "At 633 nm, by axis, ε is 26 + 30i across c and 3.0 + 11i along c. Depending on the polarisation, it reflects 56% across c and 40% along c, a contrast of 16 points.", "The absorption of a small sphere of it in water has no strong, clear peak between 0.5 and 5 eV, but rises to 43 μm² per μm³ by 5 eV. The sphere's plasmon needs ε₁ near −3.5 and a small ε₂.", "From 0.62 eV to 1.47 eV the crystal is hyperbolic: ε₁ is negative for one polarisation and positive for another, and in both larger in size than ε₂. The loss matters least at 0.88 eV, where ε is 30 + 15i across c and −61 + 16i along c. Its lower end is set by the positive ε₁, and just beyond it ε is 20 + 20i across c. Its upper end is set by the negative ε₁, and just beyond it ε is −9.3 + 9.5i along c.", "Its free electrons move almost only along one direction. Such a metal often opens a gap by a Peierls distortion, which needs a larger cell or less symmetry than the relaxation allows.", "The remaining notes are on the crystal's structure and ground state.", "The crystal's relaxation began in space group Fm-3m with 4 atoms in the primitive cell, and didn't keep that symmetry.", "A rougher run with a net moment of 1 μB held in the primitive cell lay 7.6 meV per atom lower, so a state with moments probably lies lower."]}, "run_times": {"this_property": ["r²SCAN single point with independent-particle optics (4 atoms, 10×10×10 k-mesh, 65 bands, k·p interpolation between the k-points): 38 s on 4 vCPUs (Intel Xeon)."]}}